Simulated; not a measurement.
{"film": "amorphous Ga₂O₃", "defect": "one added H", "method": "Plane-wave PAW DFT in VASP 6.6.1, with the potentials In_d, Ga_d_GW, Zn, O and H, at 450 eV, in a periodic amorphous cell of about 72 metal atoms, made self-consistent at the one k-point (¼, ¼, ¼). Each run begins with a rough one in PBEsol, which in a charged cell gives a BRMIX warning, as it starts from neutral atoms. Every run is a single point at a structure that r²SCAN relaxed in our DFT code, in a cell that a learned potential had quenched. A defect's structure is a minimum from a search about one site. It needn't be the lowest there, nor its charge the stable one. The cell has one defect for about 100 O, and a uniform background cancels any charge. Its O are matched to the perfect film's by the least movement, which also names any vacant site, and a distance from the defect is from the nearest of that site and its H. The O K edge is the absorption of X-rays by one O's 1s electron, in the dipole approximation, as the mean of three polarisations. The cell is made self-consistent, without spin, with a whole 1s electron or half of one taken from that O and from the cell, in the meta-GGA r²SCAN or LAK. With that density held, the empty levels are found at four special k-points. A line's energy is its level, plus the cost in total energy of the whole hole in the same functional, plus one constant for each method, which puts crystalline ZnO's highest peak at 537.6 eV, the median of seven published spectra, which span 1.1 eV. Lines are Gaussians, 1 eV wide at half height, and there are no vibrations or excitations of a second electron. Everything is for 528 to 548 eV. The edge is where the cross-section first reaches 0.25 Mb, the mean energy is weighted by it, and a peak is a maximum that stands out by 3% of the highest. An initial-state shift is the depth of r²SCAN's 1s level with no hole, less the mean in the perfect cell. For that, the levels of the half of the atoms that lie furthest from the defect are aligned with the perfect cell's. The O is the hydroxyl's, or at a vacancy the one within 4 Å whose level the vacancy changes most, up or down. It's compared with the O at the same site of the perfect film. A film's spectrum would be the mean over all its O. The initial-state shifts aren't corrected for the charged defect's periodic images or background. In, Ga and Zn count as bonded to O within 2.65, 2.35 and 2.5 Å, and to H within 2.45, 2.2 and 2.25, and H to O within 1.3.", "film's_making": "The film is modelled by 8 cubic, periodic and stoichiometric cells of 180 atoms, with no surface and no hydrogen of their own. A learned potential cooled each from a melt, at 10 K/ps from 1,900 to 700 K, at no pressure. r²SCAN relaxed the cells to zero pressure, though a cube keeps a shear stress of about 1 GPa, and aged them: it put a vacancy (neutral, and +2) or a proton at each O, or a hydride beside each metal atom, relaxed, undid that and relaxed again, and kept any form that was over 0.04 eV lower with no O–O or metal–metal bond. A wider search can still find lower ones. A sputtered or ALD film isn't made so, and its structure may differ.", "known_errors": "At three sites in r²SCAN with a whole hole, a 3×3×3 mesh in place of the four k-points changed the cross-section by 1% on average, and moved the edge and peaks by at most 0.1 eV, though a faint peak can come or go. No larger cell was tried, and no second code has repeated a spectrum.", "lab_check": "Six measured peaks of crystalline β-Ga₂O₃, In₂O₃ and Mg(OH)₂ were compared with our nearest ones. On the scale that we had fixed beforehand, from the highest peaks of ZnO and MgO, r²SCAN's with a whole hole were 1.0 eV off on average, or 30% of the peaks' spacing, which misses our bar of 15%. That matched different peaks of MgO, so after seeing the spectra we set the scale here on ZnO alone. On it the miss is 0.5 eV (15%) with a whole hole in either functional, which is no fresh test. Half a hole does as well on the oxides, but gives no separate first peak in the hydroxide. The heights weren't checked, and we found no measured spectrum of a film like these or of a defect.", "series": "O K edges: added H atoms in amorphous Ga₂O₃", "cell": {"name": "cell 8, site 121", "atoms_with_no_defect": "Ga72 O108", "side_Å": 12.96, "film's_density_g/cm³": 5.26}, "charge": "+1", "hydrogen_is": "a hydroxyl", "atoms_within_4_Å_of_the_defect_or_described_below,_by_their_numbers_in_this_cell,_xyz_in_Å": "H 180: 0.00 0.00 0.00; O 154: -0.32 0.92 -0.14; O 87: 0.10 -1.80 0.47; Ga 45: -1.91 0.87 -1.30; O 89: 1.50 -0.19 -1.95; Ga 66: 0.89 2.34 0.05; O 148: -1.24 -0.15 2.28; Ga 17: 0.12 -1.40 2.28; O 121: -0.84 -0.02 -2.72; Ga 34: 0.33 -1.64 -2.39; Ga 54: -2.75 -0.55 1.26; O 115: 2.91 -1.09 0.24; Ga 60: 1.78 -2.56 0.13; O 86: -3.09 -0.29 -0.51; O 111: 1.64 -0.39 2.73; Ga 47: 0.61 1.27 -2.90; O 80: -1.08 -2.67 -1.77; O 117: 0.97 2.76 -1.77; Ga 41: -1.31 -3.24 0.01; Ga 65: 3.29 -0.01 -1.28; O 118: 2.74 2.26 0.21; O 113: -0.05 3.42 1.15; O 159: -2.41 2.67 -0.74; O 142: -2.30 -2.54 1.35; O 76: 1.63 -3.10 -1.60", "O": "atom 154", "is": "a hydroxyl's O", "neighbours_(and_how_many_O_each_metal_has)": "Ga at 1.88 Å (4 O), Ga at 1.96 Å (5 O); H at 0.982 Å", "from_the_defect_Å": 0.98, "in_the_perfect_film": "Ga at 1.81 Å (4 O), Ga at 1.82 Å (5 O), Ga at 2.09 Å (6 O)", "moved_from_there_Å": 0.68, "initial-state_shift_in_r²SCAN_eV": 1.01, "of_which_the_change_from_the_perfect_film_eV": 1.54, "absorption_in_the_perfect_film": {"cross-section_in_Mb_at_every_0.5_eV_from_528_eV": {"r²SCAN, whole hole": "0.00 0.00 0.00 0.00 0.00 0.00 0.01 0.04 0.12 0.25 0.49 0.84 1.08 1.11 1.10 0.87 0.64 0.58 0.61 0.63 0.65 0.66 0.67 0.68 0.69 0.62 0.50 0.44 0.45 0.52 0.62 0.66 0.61 0.52 0.44 0.40 0.40 0.39 0.35 0.32 0.31", "r²SCAN, half a hole": "0.00 0.00 0.00 0.00 0.00 0.00 0.02 0.06 0.12 0.23 0.38 0.55 0.70 0.98 1.24 1.09 0.87 0.75 0.71 0.72 0.74 0.80 0.83 0.79 0.76 0.73 0.66 0.58 0.58 0.65 0.74 0.77 0.72 0.63 0.55 0.54 0.53 0.47 0.43 0.40 0.38", "LAK, whole hole": "0.00 0.00 0.00 0.00 0.00 0.00 0.01 0.06 0.14 0.28 0.53 0.85 1.04 1.05 1.05 0.83 0.61 0.55 0.59 0.62 0.64 0.66 0.65 0.62 0.64 0.59 0.50 0.45 0.45 0.52 0.59 0.61 0.58 0.51 0.43 0.40 0.39 0.38 0.34 0.32 0.31"}, "peaks_in_eV_(and_Mb)": {"r²SCAN, whole hole": "534.7 (1.12), 539.9 (0.69), 543.4 (0.66)", "r²SCAN, half a hole": "535.0 (1.24), 538.9 (0.83), 543.4 (0.77)", "LAK, whole hole": "534.8 (1.07), 538.5 (0.66), 543.5 (0.61)"}, "edge_eV": {"r²SCAN, whole hole": 532.51, "r²SCAN, half a hole": 532.56, "LAK, whole hole": 532.43}, "mean_energy_eV": {"r²SCAN, whole hole": 539.1, "r²SCAN, half a hole": 539.56, "LAK, whole hole": 539.06}}, "absorption_with_the_defect": {"cross-section_in_Mb_at_every_0.5_eV_from_528_eV": {"r²SCAN, whole hole": "0.00 0.00 0.00 0.00 0.00 0.00 0.00 0.00 0.00 0.00 0.02 0.07 0.18 0.46 0.86 1.03 0.94 0.98 1.13 1.12 1.19 1.16 0.97 0.87 0.84 0.74 0.67 0.64 0.55 0.43 0.42 0.50 0.56 0.53 0.48 0.46 0.48 0.52 0.55 0.54 0.44", "r²SCAN, half a hole": "0.00 0.00 0.00 0.00 0.00 0.00 0.00 0.00 0.00 0.01 0.02 0.07 0.16 0.31 0.52 0.76 0.93 0.92 0.76 0.63 0.72 0.98 1.17 1.25 1.24 1.11 0.99 0.91 0.75 0.63 0.65 0.69 0.69 0.65 0.63 0.61 0.61 0.63 0.69 0.65 0.53", "LAK, whole hole": "0.00 0.00 0.00 0.00 0.00 0.00 0.00 0.00 0.00 0.00 0.02 0.08 0.17 0.42 0.79 0.98 0.95 1.03 1.23 1.17 1.12 1.07 0.93 0.82 0.78 0.72 0.66 0.63 0.58 0.46 0.41 0.46 0.52 0.52 0.48 0.46 0.47 0.51 0.55 0.55 0.46"}, "peaks_in_eV_(and_Mb)": {"r²SCAN, whole hole": "535.5 (1.03), 538.2 (1.21), 544.0 (0.56), 547.2 (0.55)", "r²SCAN, half a hole": "536.2 (0.95), 539.7 (1.26), 543.7 (0.70), 547.1 (0.70)", "LAK, whole hole": "535.6 (0.99), 537.1 (1.24), 544.2 (0.53), 547.2 (0.56)"}, "edge_eV": {"r²SCAN, whole hole": 534.17, "r²SCAN, half a hole": 534.33, "LAK, whole hole": 534.21}, "mean_energy_eV": {"r²SCAN, whole hole": 540.04, "r²SCAN, half a hole": 540.81, "LAK, whole hole": 540.05}}, "change_from_the_perfect_film_eV": {"edge": {"r²SCAN, whole hole": 1.67, "r²SCAN, half a hole": 1.77, "LAK, whole hole": 1.78}, "mean energy": {"r²SCAN, whole hole": 0.93, "r²SCAN, half a hole": 1.25, "LAK, whole hole": 0.99}}, "run_times": ["r²SCAN ground state, with core levels and field gradients, in VASP, 2 runs (180 to 181 atoms): 736 to 1,081 s each on 16 vCPUs (AMD EPYC).", "r²SCAN single point with a core hole, and its absorption at that density, in VASP, 2 runs (180 to 181 atoms): 1,773 to 2,138 s each on 16 vCPUs (AMD EPYC, Intel Xeon).", "r²SCAN single point with half a core hole, and its absorption at that density, in VASP, 2 runs (180 to 181 atoms): 1,849 to 1,927 s each on 16 vCPUs (AMD EPYC, Intel Xeon).", "LAK single point with a core hole, and its absorption at that density, in VASP, 2 runs (180 to 181 atoms): 1,537 to 2,042 s each on 16 vCPUs (AMD EPYC, Intel Xeon).", "LAK ground state, with core levels and field gradients, in VASP, 2 runs (180 to 181 atoms): 647 to 1,741 s each on 16 vCPUs (AMD EPYC, Intel Xeon)."]}